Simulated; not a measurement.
{"formula": "YCrSnO6", "space_group": "Cc", "property": "Bader charges", "method": {"name": "r²SCAN+U (U = 1 eV on Cr), with Bader's analysis of the density", "program": "our DFT code", "known_error": "In our tests on over 100 crystals, our DFT code's and VASP's mean charges of an element differed by 0.01 e in the median, and by about 0.3 e at most, in perchlorates, where our DFT code's match a calculation with all the electrons."}, "notes": ["Sites are numbered by element in the order of the structure's list, and are given only where an element's atoms differ by 0.05 e or more.", "A Bader charge is not an oxidation state: in a salt it's usually smaller, and in an alloy it also counts how the atoms share the space.", "Our own script averages the atoms' charges, and gives any maximum of the density on a bond between two like atoms of a non-metal or metalloid to those atoms.", "The values leave out spin–orbit coupling.", "The remaining notes are on the crystal's structure and ground state.", "r²SCAN+U can choose the wrong magnetic order, or give one to a crystal that really has none.", "With a U, an order of the d orbitals can distort a crystal far more than it really does."], "structure": {"cell": {"a": 5.182, "b": 8.875, "c": 9.619, "beta": 90.51}, "sites": [["Y", "4a", 0, 0.0051, 0], ["Cr", "4a", 0.0004, 0.3311, 0.2506], ["Sn", "4a", 0.4901, 0.1681, 0.2478], ["O", "4a", 0.1184, 0.4821, 0.3598], ["O", "4a", 0.1503, 0.1857, 0.3591], ["O", "4a", 0.1812, 0.1759, 0.8609], ["O", "4a", 0.2841, 0.3285, 0.1383], ["O", "4a", 0.3277, 0.3064, 0.6386], ["O", "4a", 0.3453, 0.0068, 0.6381]], "relaxed_in": "r²SCAN+U (U = 1 eV on Cr)", "starting_structure": "a calculated one from the Open Quantum Materials Database"}, "values": {"mean_charges_e": {"Y": 2.33, "Cr": 2.22, "Sn": 2.57, "O": -1.19}, "charges_of_unlike_sites_e": {"O1": -1.14, "O2": -1.16, "O3": -1.25, "O4": -1.16, "O5": -1.18, "O6": -1.25}, "mean_basin_volumes_Å3": {"Y": 12.9, "Cr": 6.3, "Sn": 9.9, "O": 13.6}}, "ground_state": {"method": "r²SCAN+U", "program": "our DFT code", "energy_above_hull_meV_per_atom": 173, "magnetic_order": "ferromagnetic"}, "notes_on_the_results": {"notes": ["The remaining notes are on the crystal's structure and ground state.", "The crystal's relaxation began in space group P-31c with 18 atoms in the primitive cell, and didn't keep that symmetry.", "In our tests on oxides of tetravalent or pentavalent Cr, so narrow a gap in r²SCAN with a U was typically a quarter of HSE06's. So it may be several times too narrow, though the only one that we could set against measurement was too wide."]}, "run_times": {"this_property": ["Our DFT code, r²SCAN+U single point with Bader charges (18 atoms, 196 k-points, spin-polarised): 62 s on 16 vCPUs (AMD EPYC)."]}}